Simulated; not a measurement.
{"formula": "Cd3Bi2Br2", "space_group": "P-1", "property": "Bader charges", "method": {"name": "r²SCAN+rVV10, with Bader's analysis of the density", "program": "our DFT code", "known_error": "In our tests on over 100 crystals, our DFT code's and VASP's mean charges of an element differed by 0.01 e in the median, and by about 0.3 e at most, in perchlorates, where our DFT code's match a calculation with all the electrons."}, "notes": ["Sites are numbered by element in the order of the structure's list, and are given only where an element's atoms differ by 0.05 e or more.", "A Bader charge is not an oxidation state: in a salt it's usually smaller, and in an alloy it also counts how the atoms share the space.", "Our own script averages the atoms' charges, and gives any maximum of the density on a bond between two like atoms of a non-metal or metalloid to those atoms.", "The values leave out spin–orbit coupling.", "The remaining notes are on the crystal's structure and ground state.", "The ground state's two gaps alone don't show whether spin–orbit coupling has inverted the bands.", "Without spin–orbit coupling, the gap in r²SCAN+rVV10 of a compound of Pb, Bi or Po can be far wider than the real one, as it is in PbTe and Bi₂Te₃.", "With spin–orbit coupling a gap in r²SCAN+rVV10 is usually too narrow, unless the bands are inverted, so it needn't be nearer the real one than the gap without."], "caution": "The crystal's structure or ground state is in some doubt; see the notes after the results.", "structure": {"cell": {"a": 4.657, "b": 6.827, "c": 7.767, "alpha": 72.51, "beta": 85.23, "gamma": 70.37}, "sites": [["Cd", "1a", 0, 0, 0], ["Cd", "2i", 0.1362, 0.4381, 0.7411], ["Bi", "2i", 0.4306, 0.2868, 0.0834], ["Br", "2i", 0.1437, 0.7491, 0.4303]], "relaxed_in": "r²SCAN+rVV10", "starting_structure": "a calculated one from the Alexandria database"}, "values": {"mean_charges_e": {"Cd": 0.49, "Bi": -0.15, "Br": -0.59}, "charges_of_unlike_sites_e": {"Cd1": 0.32, "Cd2": 0.58}, "mean_basin_volumes_Å3": {"Cd": 23.2, "Bi": 38.4, "Br": 36.9}}, "ground_state": {"method": "r²SCAN+rVV10", "program": "our DFT code", "energy_above_hull_meV_per_atom": 104, "magnetic_order": "none"}, "notes_on_the_results": {"notes": ["The remaining notes are on the crystal's structure and ground state.", "The crystal's relaxation moved far from the starting structure."]}, "run_times": {"this_property": ["Our DFT code, r²SCAN+rVV10 single point with Bader charges (7 atoms, 168 k-points): 6 s on 16 vCPUs (AMD EPYC)."]}}